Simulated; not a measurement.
{"formula": "Sr2Pt4AuAs3", "space_group": "P-4m2", "property": "relaxed structure and formation energy", "method": {"name": "r²SCAN", "program": "our DFT code", "known_error": "On compounds other than oxides and halides in our tests, it missed measured formation enthalpies by 0.06 eV per atom and volumes by 1.6% on average. Its competing phases and elements may have used any of our builds. Put on one zero, their energies agreed within 0.13 meV per atom in nine of ten, but about one magnetic run in fifty ended in another state."}, "notes": ["A learned potential took the relaxation's first steps, and DFT finished it. No distortion of lower symmetry was looked for, except any that an order of spins or orbitals brings, so the crystal may be unstable against one.", "The values with spin–orbit coupling rest on a further run, with no atom moved. All the others leave it out. In our tests on six compounds, our DFT code and VASP differed by 0.01 eV per atom on average in the coupling's effect on the formation energy.", "The hull is built from a list of measured and predicted phases of these elements, in the same method. Most of those were relaxed by a learned potential and then loosely by DFT, which in a few left the potential's cell as it was.", "In our tests the cohesive energies of 22 transition metals missed by 0.4 eV per atom on average, and a compound carries its elements' errors in proportion.", "The states at the Fermi level are averaged over about 0.1 eV.", "A label such as Pt1 counts that element's sites, in the structure's order.", "The formation energy is relative to fcc Sr (ferromagnetic in r²SCAN, unlike the real metal; the moments lower that metal by about 8 meV per Sr atom), fcc Pt, fcc Au and black As (not its usual form).", "Our list of phases has no other structure of this formula, so none was compared."], "values": {"formation_energy_eV_per_atom": -0.742, "energy_above_hull_meV_per_atom": 106, "cohesive_energy_eV_per_atom": 4.58, "band_gap_eV": 0.0, "states_at_fermi_level_per_eV_per_atom": 0.4, "unenhanced_sommerfeld_coefficient_mJ_per_K2_per_mol_of_atoms": 0.94, "density_g_per_cm3": 11.23, "volume_Å3_per_atom": 20.37, "magnetic_order": "none", "formation_energy_with_spin_orbit_eV_per_atom": -0.718, "band_gap_with_spin_orbit_eV": 0.0, "states_at_fermi_level_with_spin_orbit_per_eV_per_atom": 0.41, "dimensions_of_bonding": 3, "is_polar": false, "nearest_neighbours_Å": {"Pt–As": 2.41, "Pt–Au": 2.64, "Sr–Au": 3.33}, "neighbours": {"Sr": "2 Au at 3.33 Å, 6 As (2 at 3.33 and 4 at 3.46 Å) and 8 Pt (4 at 3.38 and 4 at 3.39 Å) [1 more As at 3.73 Å]", "Pt1 and Pt2": "4 As at 2.56 Å, 4 Pt at 3.20 Å and 4 Sr at 3.39 Å [PtAs₄ tetrahedron, angles 103 to 124°]", "Pt3": "3 As (1 at 2.41 and 2 at 2.64 Å), 2 Au at 2.64 Å and 4 Sr at 3.38 Å", "Au": "4 Pt at 2.64 Å, 4 As at 3.20 Å and 4 Sr at 3.33 Å", "As1": "4 Pt at 2.64 Å, 4 Au at 3.20 Å and 4 Sr at 3.33 Å", "As2": "5 Pt (1 at 2.41 and 4 at 2.56 Å) and 4 Sr at 3.46 Å"}, "lowest_mixture_of_other_formulas": [{"formula": "SrPtAs", "space_group": "I4_1md", "share_of_atoms": 0.34, "formation_energy_eV_per_atom": -1.164, "structure_is_from": "Alexandria"}, {"formula": "SrPt4As6", "space_group": "C2/c", "share_of_atoms": 0.327, "formation_energy_eV_per_atom": -0.769, "structure_is_from": "the Materials Project"}, {"formula": "Sr2Pt5Au5", "space_group": "Pmmm", "share_of_atoms": 0.24, "formation_energy_eV_per_atom": -0.56, "structure_is_from": "Alexandria"}, {"formula": "Sr2Pt8As", "space_group": "Amm2", "share_of_atoms": 0.093, "formation_energy_eV_per_atom": -0.712, "structure_is_by_analogy": true}], "energy_above_that_mixture_meV_per_atom": 106}, "structure": {"cell": {"a": 4.525, "c": 9.948}, "sites": [["Sr", "2g", 0, 0.5, 0.2541], ["Pt", "1a", 0, 0, 0], ["Pt", "1b", 0.5, 0.5, 0], ["Pt", "2g", 0, 0.5, 0.6365], ["Au", "1c", 0.5, 0.5, 0.5], ["As", "1d", 0, 0, 0.5], ["As", "2g", 0, 0.5, 0.8791]], "relaxed_in": "r²SCAN", "before_relaxation": {"source": "a calculated one from the Alexandria database", "space_group": "P-4m2", "cell": {"a": 4.565, "c": 10.038}, "sites": [["Sr", "2g", 0, 0.5, 0.2542], ["Pt", "1a", 0, 0, 0], ["Pt", "1b", 0.5, 0.5, 0], ["Pt", "2g", 0, 0.5, 0.6372], ["Au", "1c", 0.5, 0.5, 0.5], ["As", "1d", 0, 0, 0.5], ["As", "2g", 0, 0.5, 0.8797]]}}, "notes_on_the_results": {"notes": ["Through its 6 As, Sr shares faces with 2 Sr, edges with 2 Sr, 9 Pt and 2 Au, and corners with 8 Sr (Sr–As–Sr 123 to 135°), 10 Pt and 4 Au. Through their 4 As, Pt1 and Pt2 each share edges with 4 Sr and 4 Pt, and corners with 8 Sr and 8 Pt (Pt–As–Pt 118 to 124°). Through its 3 As, Pt3 shares edges with 5 Sr and 2 Au, and corners with 2 Sr, 10 Pt (Pt–As–Pt 105 to 118°) and 4 Au. Through its 4 As, Au shares edges with 4 Sr, 4 Pt and 4 Au, and corners with 8 Sr, 8 Pt and 4 Au (Au–As–Au 180°).", "No lower state came from starting with parallel or opposed spins."]}, "run_times": {"relaxation_and_ground_state": ["The learned potential PET-MAD, first guess at the structure, which DFT may not use (10 atoms): 9 s on 4 vCPUs (AMD EPYC).", "Our DFT code, r²SCAN single point, 12 runs (10 atoms): from 8 s (192 k-points, light settings) to 19 s (192 k-points, spin-polarised, light settings) on 4 vCPUs, summing to 2.8 min.", "Our DFT code, r²SCAN single point, 2 runs (20 atoms, spin-polarised, light settings): 25 s (98 k-points) and 56 s (128 k-points) on 16 vCPUs (Intel Xeon).", "Our DFT code, r²SCAN relaxation (10 atoms, 196 k-points, 6 steps): 11 s on 16 vCPUs (Intel Xeon).", "Our DFT code, r²SCAN single point with band energies (10 atoms, 216 k-points, bands at 115 k-points): 15 s on 16 vCPUs (Intel Xeon).", "Our DFT code, r²SCAN single point with density of states (10 atoms, 147 k-points, 1,176-point k-mesh for the density of states): 23 s on 16 vCPUs (Intel Xeon).", "Our DFT code, r²SCAN+SOC single point with density of states (10 atoms, 147 k-points, 1,176-point k-mesh for the density of states): 57 s on 16 vCPUs (Intel Xeon).", "Together these used 61 vCPU-minutes."]}}